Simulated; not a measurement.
{"material": "amorphous Al₂SiO₅", "defect": "interstitial Cu", "method": "These results are calculated by density functional theory, in the hybrid HSE06 unless a key names another functional. The film is modelled by 6 periodic cells, with no surface, which were chosen from 8 for a low energy, a wide gap and few dangling bonds. First the learned potential PET-MAD-S 1.6 quenched them from the melt at about 70 K/ps, with springs to keep hot anions from pairing. r²SCAN then aged each by keeping whichever of over 100 local disturbances lowered it, and r²SCAN+rVV10 relaxed it to zero stress. Plain r²SCAN then relaxed its atoms once more. Each site is a random hollow of a cell. The film only relaxes about the defect, and isn't melted or annealed with it, so an impurity that was there during growth may be bonded otherwise. The search can move the defect by a bond or more, and to another place at each charge. Our plane-wave PAW DFT code relaxed each charge at fixed volume and spin, first in r²SCAN (500 eV) from distorted starts and from the neighbouring charges' structures, and then in HSE06 (450 eV) from the best of those, at the k-point (¼, ¼, ¼), with Γ too for the band edges. Spin–orbit coupling and zero-point motion are left out. Charged cells have Kumagai and Oba's correction, and vertical levels that of Gake et al., both in our own code, with the film's dielectric constants from perturbation theory in r²SCAN, at Γ in one to three of its cells.", "known_error": "In our tests, mostly on vacancies, H and main-group guests in oxides and nitrides, a site's thermodynamic level in HSE06 moved by 0.05 eV in VASP at the same structures (root mean square), by 0.2 in a cell four times as large, and by 0.2 with 60% more starts, which moved a mean of six sites by 0.1. Most hardly moved, and a few by 1 eV or more. Those starts moved HSE06's vertical levels by 0.4 eV, and formation energies in both HSE06 and r²SCAN by 0.2, apart from two sites in Si₃N₄. Where we compared them, HSE06's gaps of such cells lay from about 1.5 eV under measured ones (SiO₂ and AlN) to about 1 over (Nb₂O₅), so whether a level near an edge is in a real film's gap isn't settled.", "check_against_measurements": "In HSE06, eleven vertical levels in amorphous oxides were 0.9 eV from measured absorption, photoemission and detrapping energies (root mean square), which misses our bar of 0.6, though an absorption also has the attraction that these leave out. The error in a change was 1.2 eV, against 2.1 for predicting none. HSE06's thermodynamic levels in two silicate glasses failed against redox potentials in melts: under 80% of pairs were in order, and changes were worse than predicting none. A melt compensates each charge and these cells don't, and the errors follow the defect's charge, by about 1 eV for each unit.", "warnings": ["Some of these results are doubtful; see the notes after them."], "definitions": "A level is the Fermi level at which two relaxed charges are equal in energy, whatever barrier lies between them. A vertical level keeps the atoms of its first charge, and has no attraction between electron and hole. Each method's edges are its own highest filled and lowest empty levels of the same cell with nothing added. They can be tail states, and they and the film's own traps can lie on the miscoordinated atoms that a fast quench leaves. U is the level at which a charge gains an electron less that at which it loses one. It is given only at sites where every carrier is on or beside the defect, and the spin on the Cu changes in both steps with no bond between anions made or broken, so its mean needn't be the difference of the mean levels. A carrier counts as spread if under about half of it lies in a sphere of 15 atoms' volume. So small a cell can't hold a shallow, hydrogen-like state. A state with no unpaired electron is spin-restricted. Each method has its own state of each charge, which is the lowest that it found, except that one with a spread carrier has to be 0.7 eV lower to count, and one with a carrier trapped elsewhere 0.5 eV. Charges that weren't tried can be lower, as the film itself can trap further carriers. A bond is any contact within 0.45 Å of the covalent radii's sum that no third atom bridges at over 80°. Formation energies have the Fermi level at the method's own valence edge, and exchange atoms with fcc Cu. They leave out what the glass itself gained, where undoing the defect shows a gain. If the Cu held all the change, its formal valence would be the charge. An atom's spin or share is that in its Voronoi cell.", "charges_tried": ["+2", "+1", "0", "−1"], "charges_left_out_as_too_large_for_the_cell": ["+3"], "site": "5 of 6", "place_angstrom": [2.46, 9.16, 10.82], "the_host_cells_atoms_by_number_of_bonds_in_r2scan": {"Al": {"4": 16, "5": 10, "6": 2}, "O": {"2": 27, "3": 42, "4": 1}, "Si": {"4": 12, "5": 2}}, "structure_before_relaxing_made_from_the_r2scan_host": {"lattice_angstrom": [[11.009, -0.311, -0.228], [-0.307, 11.011, 0.206], [-0.23, 0.211, 10.823]], "positions_angstrom": {"Al1": [6.0, 6.7, 10.81], "Al2": [8.06, 6.81, 1.91], "Al3": [0.37, 4.8, 1.29], "Al4": [4.64, 6.06, 7.25], "Al5": [0.9, 2.07, 6.9], "Al6": [4.63, 9.27, 8.98], "Al7": [7.12, 8.75, 8.77], "Al8": [1.11, 8.43, 4.56], "Al9": [6.62, 0.71, 7.56], "Al10": [6.3, 3.85, 6.67], "Al11": [0.59, 6.85, 8.9], "Al12": [0.05, 7.91, 0.75], "Al13": [3.4, 9.08, 6.55], "Al14": [-0.31, 6.62, 5.74], "Al15": [2.68, 6.53, 0.57], "Al16": [4.84, 7.39, 2.57], "Al17": [1.22, 1.0, 9.64], "Al18": [4.71, 1.25, 10.15], "Al19": [0.21, 3.63, 4.38], "Al20": [6.1, 2.86, 4.04], "Al21": [9.0, 5.83, 9.9], "Al22": [4.12, 9.52, 1.2], "Al23": [1.09, 2.27, 1.63], "Al24": [0.47, 10.27, 6.88], "Al25": [3.29, 3.5, 5.77], "Al26": [4.14, 1.19, 2.29], "Al27": [9.71, 8.65, 3.17], "Al28": [2.98, 5.96, 4.7], "O29": [5.08, 4.39, 8.02], "O30": [6.64, 10.28, 4.28], "O31": [3.37, 5.22, 1.55], "O32": [9.57, 10.31, 3.63], "O33": [1.33, 3.64, 0.29], "O34": [3.64, 7.84, 1.3], "O35": [0.73, 3.86, 2.71], "O36": [11.27, 4.82, 8.83], "O37": [3.42, 10.2, 7.92], "O38": [9.53, 7.81, 12.54], "O39": [-0.74, 7.38, 10.05], "O40": [7.59, 7.9, 7.38], "O41": [7.44, 3.87, 5.0], "O42": [5.1, 1.23, 8.37], "O43": [0.92, 9.38, 3.14], "O44": [0.21, 7.14, 7.27], "O45": [4.15, 7.03, 4.07], "O46": [3.03, 1.08, 9.53], "O47": [4.92, 1.11, 3.83], "O48": [6.05, 10.01, 8.21], "O49": [10.23, 1.93, 3.92], "O50": [1.41, 6.71, 4.77], "O51": [5.23, 3.67, 2.74], "O52": [3.39, 5.31, 6.29], "O53": [10.36, 1.86, 0.96], "O54": [8.44, 0.55, 7.99], "O55": [6.32, 5.76, 6.58], "O56": [4.77, 2.99, 10.34], "O57": [8.71, 6.09, 5.76], "O58": [4.83, 5.66, 10.19], "O59": [2.82, 4.45, 9.2], "O60": [7.4, 10.8, 1.78], "O61": [1.57, 0.4, 7.8], "O62": [1.4, 3.33, 5.67], "O63": [1.69, 9.21, 6.05], "O64": [8.33, 5.56, 3.1], "O65": [8.27, 5.51, 8.35], "O66": [9.5, 4.51, 11.1], "O67": [4.2, 7.79, 7.51], "O68": [3.07, 4.32, 4.02], "O69": [7.25, 2.01, 3.01], "O70": [2.05, 7.24, 9.79], "O71": [1.07, 2.61, 8.75], "O72": [1.05, 0.82, 2.86], "O73": [1.0, 6.44, 1.28], "O74": [7.39, 2.65, 7.45], "O75": [6.27, 0.85, 5.9], "O76": [1.58, 0.84, 0.61], "O77": [9.24, 2.78, 9.27], "O78": [4.27, 9.83, 5.28], "O79": [5.08, 3.29, 5.51], "O80": [5.79, 8.08, 9.75], "O81": [0.28, 11.6, 5.72], "O82": [7.87, 8.38, 2.93], "O83": [10.21, 4.68, 4.69], "O84": [-0.73, 11.54, 9.81], "O85": [3.08, 2.0, 6.83], "O86": [10.14, 2.19, 6.81], "O87": [8.45, 9.37, 9.63], "O88": [7.81, 2.2, 0.4], "O89": [6.2, 6.7, 1.74], "O90": [7.98, 6.28, 0.12], "O91": [10.38, 7.8, 4.56], "O92": [9.98, 9.68, 7.44], "O93": [5.42, 9.14, 2.36], "O94": [0.95, 9.41, 0.73], "O95": [3.01, 2.53, 2.1], "O96": [3.02, 10.62, 2.09], "O97": [5.51, 1.0, 1.14], "O98": [4.38, 10.29, 10.47], "Si99": [3.69, 4.0, 2.53], "Si100": [7.77, 6.37, 7.09], "Si101": [7.14, 1.33, 1.6], "Si102": [8.93, 2.17, 7.82], "Si103": [6.91, 9.68, 2.84], "Si104": [8.55, 4.94, 4.53], "Si105": [4.4, 4.27, 9.52], "Si106": [9.3, 10.37, 8.72], "Si107": [1.29, 10.52, 1.91], "Si108": [3.41, 0.83, 7.93], "Si109": [1.3, 4.02, 9.49], "Si110": [9.34, 2.64, 0.05], "Si111": [5.34, 10.96, 4.97], "Si112": [10.85, 0.48, 3.82], "Cu113": [2.46, 9.16, 10.82]}}, "gap_in_hse06_ev": 5.68, "gap_in_r2scan_ev": 4.56, "levels": [{"charges": "+2/+1", "above_valence_edge_in_hse06_ev": 1.6, "below_conduction_edge_in_hse06_ev": 4.09, "above_valence_edge_in_r2scan_ev": 0.77}, {"charges": "+1/0", "above_valence_edge_in_hse06_ev": 4.55, "below_conduction_edge_in_hse06_ev": 1.14, "above_valence_edge_in_r2scan_ev": 3.6}, {"charges": "0/−1", "above_valence_edge_in_hse06_ev": 4.11, "below_conduction_edge_in_hse06_ev": 1.57, "above_valence_edge_in_r2scan_ev": 3.28}, {"charges": "+1/−1", "above_valence_edge_in_hse06_ev": 4.33, "below_conduction_edge_in_hse06_ev": 1.35, "above_valence_edge_in_r2scan_ev": 3.44}], "vertical_levels": [{"from_charge": "+2", "to_charge": "+1", "above_valence_edge_in_hse06_ev": 3.04, "below_conduction_edge_in_hse06_ev": 2.64}, {"from_charge": "+1", "to_charge": "+2", "above_valence_edge_in_hse06_ev": 0.06, "below_conduction_edge_in_hse06_ev": 5.63}, {"from_charge": "0", "to_charge": "+1", "above_valence_edge_in_hse06_ev": 2.28, "below_conduction_edge_in_hse06_ev": 3.4}, {"from_charge": "0", "to_charge": "−1", "above_valence_edge_in_hse06_ev": 5.51, "below_conduction_edge_in_hse06_ev": 0.17}, {"from_charge": "−1", "to_charge": "0", "above_valence_edge_in_hse06_ev": 2.36, "below_conduction_edge_in_hse06_ev": 3.32}], "u_by_charge_in_hse06_ev": {"+1": 2.95, "0": -0.44}, "states_in_hse06": [{"charge": "+2", "unpaired_electrons": 1, "carriers": "on or beside the defect", "lowest_of_the_charges_tried_at_fermi_levels": "below 1.60 eV", "formation_energy_in_r2scan_ev": -1.68, "correction_included_in_hse06_ev": 1.22, "bonds_of_the_added_Cu": "O at 1.87, O at 1.90, O at 2.01, O at 2.14 Å", "atoms_with_most_spin": [{"atom": "Cu113", "spin": 0.79}], "other_minima": [{"uncorrected_energy_over_this_in_hse06_ev": 0.23, "unpaired_electrons": 1}], "unpaired_electrons_tried_in_either_method": [1], "starts": {"HSE06": 3, "r²SCAN": 11}, "largest_force_ev_per_angstrom": 0.018, "relaxed_positions_of_atoms_that_moved_over_0.15_angstrom": {"Al1": [5.85, 6.76, 10.87], "Al4": [4.76, 6.25, 7.16], "Al5": [0.63, 2.3, 6.77], "Al6": [4.69, 9.15, 8.84], "Al10": [6.55, 3.85, 6.3], "Al11": [0.41, 6.78, 8.93], "Al13": [3.42, 9.28, 6.43], "Al16": [4.87, 7.46, 2.75], "Al18": [4.74, 1.95, 10.18], "Al20": [6.06, 2.93, 3.83], "Al21": [8.88, 5.75, 9.99], "Al22": [3.99, 9.35, 1.17], "Al23": [1.0, 2.15, 1.61], "Al24": [0.49, 10.22, 7.05], "O29": [5.14, 5.35, 8.58], "O31": [2.91, 5.0, 1.58], "O32": [9.7, 10.25, 3.9], "O33": [1.22, 3.43, 0.15], "O34": [3.48, 7.75, 1.65], "O37": [3.69, 10.44, 7.76], "O39": [-0.87, 7.32, 10.1], "O41": [7.55, 3.85, 4.81], "O42": [5.35, 1.4, 8.59], "O45": [4.32, 6.97, 4.27], "O46": [3.19, 1.3, 9.51], "O49": [10.4, 1.91, 4.07], "O51": [5.13, 3.77, 2.63], "O52": [3.54, 5.26, 6.35], "O55": [6.4, 5.64, 6.52], "O56": [4.76, 3.6, 10.48], "O58": [4.17, 6.17, 10.69], "O59": [2.69, 4.55, 9.16], "O61": [1.64, -0.33, 8.37], "O67": [4.2, 7.97, 7.41], "O69": [7.24, 2.1, 2.85], "O70": [1.85, 7.37, 9.87], "O71": [1.13, 2.53, 8.54], "O75": [6.1, 0.79, 6.0], "O78": [4.21, 9.88, 5.06], "O81": [0.39, 11.7, 5.99], "O84": [-0.74, 11.75, 9.73], "O85": [3.27, 2.0, 6.87], "O86": [10.0, 2.49, 6.75], "O90": [7.83, 6.19, 0.17], "O92": [9.89, 9.79, 7.39], "O97": [5.47, 1.1, 0.96], "O98": [3.73, 9.6, 10.27], "Si99": [3.54, 3.92, 2.54], "Si102": [8.87, 2.31, 7.83], "Si105": [4.16, 4.85, 9.72], "Si108": [3.81, 1.0, 7.98], "Si109": [1.22, 3.93, 9.38], "Si112": [10.98, 0.45, 3.98], "Cu113": [1.84, 9.23, 9.68]}}, {"charge": "+1", "unpaired_electrons": 0, "carriers": "on or beside the defect", "lowest_of_the_charges_tried_at_fermi_levels": "above 1.60 eV and below 4.33 eV", "formation_energy_in_r2scan_ev": -0.91, "correction_included_in_hse06_ev": 0.39, "bonds_of_the_added_Cu": "O at 1.99, O at 2.00, O at 2.03, Al at 2.98 Å", "unpaired_electrons_tried_in_either_method": [0, 2], "starts": {"HSE06": 2, "r²SCAN": 15}, "largest_force_ev_per_angstrom": 0.011, "relaxed_positions_of_atoms_that_moved_over_0.15_angstrom": {"Al1": [5.86, 6.75, 10.86], "Al4": [4.74, 6.19, 7.19], "Al6": [4.64, 9.15, 8.88], "Al10": [6.57, 3.78, 6.34], "Al11": [0.44, 6.85, 8.94], "Al16": [4.85, 7.44, 2.73], "Al18": [4.69, 1.86, 10.13], "Al20": [6.06, 2.88, 3.86], "Al22": [4.01, 9.41, 1.23], "O29": [5.13, 5.24, 8.58], "O31": [2.98, 5.1, 1.69], "O34": [3.48, 7.78, 1.63], "O36": [11.09, 4.84, 8.89], "O37": [3.56, 10.32, 7.82], "O41": [7.55, 3.82, 4.82], "O42": [5.22, 1.34, 8.52], "O45": [4.29, 6.96, 4.26], "O46": [3.12, 1.22, 9.57], "O55": [6.39, 5.59, 6.53], "O56": [4.62, 3.51, 10.47], "O58": [4.2, 6.13, 10.7], "O59": [2.62, 4.68, 9.2], "O69": [7.23, 2.08, 2.83], "O70": [1.86, 7.33, 9.88], "O75": [6.14, 0.79, 5.99], "O78": [4.23, 9.86, 5.12], "O80": [5.85, 7.99, 9.65], "O85": [3.23, 2.07, 6.89], "O88": [7.76, 2.17, 0.24], "O90": [7.83, 6.18, 0.16], "O97": [5.45, 1.09, 0.96], "O98": [3.93, 9.75, 10.37], "Si99": [3.56, 3.94, 2.58], "Si105": [4.12, 4.82, 9.74], "Cu113": [1.97, 9.3, 10.1]}}, {"charge": "0", "unpaired_electrons": 1, "carriers": "on or beside the defect", "formation_energy_in_r2scan_ev": 2.69, "bonds_of_the_added_Cu": "O at 1.97, O at 2.11, Al at 2.64, Al at 2.66 Å", "atoms_with_most_spin": [{"atom": "Cu113", "spin": 0.36}, {"atom": "Al6", "spin": 0.16, "from_the_added_atom_angstrom": 2.7, "bonds": "O at 1.80, O at 1.83, O at 1.86, O at 1.88, Cu at 2.66 Å"}], "other_minima": [{"uncorrected_energy_over_this_in_hse06_ev": 0.11, "unpaired_electrons": 1}], "unpaired_electrons_tried_in_either_method": [1], "starts": {"HSE06": 3, "r²SCAN": 17}, "largest_force_ev_per_angstrom": 0.031, "relaxed_positions_of_atoms_that_moved_over_0.15_angstrom": {"Al6": [4.61, 9.43, 9.1], "O58": [4.68, 5.78, 10.26], "O97": [5.52, 1.17, 1.18], "O98": [4.68, 10.54, 10.55], "Cu113": [2.14, 9.09, 10.03]}}, {"charge": "−1", "unpaired_electrons": 0, "carriers": "on or beside the defect", "lowest_of_the_charges_tried_at_fermi_levels": "above 4.33 eV", "formation_energy_in_r2scan_ev": 5.97, "correction_included_in_hse06_ev": 0.07, "bonds_of_the_added_Cu": "O at 1.89, Al at 2.31, Al at 2.43 Å", "unpaired_electrons_tried_in_either_method": [0], "starts": {"HSE06": 1, "r²SCAN": 15}, "largest_force_ev_per_angstrom": 0.038, "relaxed_positions_of_atoms_that_moved_over_0.15_angstrom": {"Al6": [4.7, 9.6, 9.22], "Al11": [0.4, 6.73, 8.91], "Al15": [2.58, 6.48, 0.73], "Al18": [4.85, 1.46, 10.17], "Al21": [8.87, 5.79, 9.96], "Al22": [4.07, 9.51, 0.86], "Al27": [9.57, 8.61, 3.24], "O34": [3.5, 7.81, 1.43], "O36": [11.19, 4.71, 8.78], "O37": [3.62, 10.4, 7.79], "O42": [5.18, 1.42, 8.33], "O43": [1.13, 9.37, 3.18], "O56": [4.84, 3.19, 10.33], "O58": [4.71, 5.84, 10.15], "O67": [4.19, 7.72, 7.27], "O70": [1.81, 7.01, 9.91], "O73": [0.89, 6.4, 1.39], "O80": [5.88, 8.22, 9.8], "O93": [5.36, 9.2, 2.23], "O97": [5.52, 1.29, 1.23], "O98": [4.92, 10.73, 10.61], "Si105": [4.38, 4.42, 9.49], "Si108": [3.53, 0.95, 7.93], "Cu113": [2.65, 8.7, 9.82]}}], "notes_on_the_results": {"warnings": ["HSE06 often shares a hole between two O in silica, as at five of our six sites of Al there, where spin resonance finds it on one."]}}